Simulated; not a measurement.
{"formula": "CuGa(SO4)2", "space_group": "C2/m", "property": "orbital make-up of the electronic states", "method": {"name": "r²SCAN, with Löwdin's projections of the states", "program": "our DFT code", "known_error": "In our tests on 61 crystals, our DFT code and VASP agreed within 0.05 eV on a centre and 1 point on a share nine times in ten, but another choice of orbitals often changes a share by 10 to 60% of itself, and typically moves a centre by 0.1 eV, or by 0.3 for an early metal's d and 0.7 for a metal's p."}, "notes": ["Our DFT code projects the states on free atoms' orbitals, made orthogonal by Löwdin's method, and our own script averages over energy, so counts and shares are approximate.", "A shell's centre is the mean energy of the middle 80% of its filled states, over all its element's atoms, and its marks are the means around their 10% and 90% points. Its count includes its share of the bonds, so a formally empty shell has one too.", "Energies are from the valence-band top, and states are counted down to −12 eV, or −17 for Ga 4s. A shell may have gaps between its marks, so its centre is a mean and needn't be a level. Weight in a distant band can pull a mark far out, and the centre too.", "The shares of the highest filled and the lowest empty state are means over any states that are degenerate with them. Those within 0.3 eV can differ, since a flatter band nearby can outweigh that state.", "The remaining notes are on the crystal's structure and ground state.", "r²SCAN binds monovalent Cu in oxides too weakly against divalent Cu and the metal, by about 0.1 eV for each Cu atom in our test against measurement. So it makes Cu₂O unstable against CuO and Cu, though the real one is stable.", "r²SCAN puts Cu's and Ag's filled d levels too high, so such a compound's gap is typically 0.8 to 1.5 eV too narrow, and can close."], "caution": "Some of these results are doubtful; see the notes after them.", "structure": {"cell": {"a": 8.051, "b": 5.131, "c": 7.43, "beta": 99.29}, "sites": [["Cu", "2a", 0, 0, 0], ["Ga", "2c", 0, 0, 0.5], ["S", "4i", 0.3256, 0, 0.2922], ["O", "4i", 0.2254, 0, 0.1109], ["O", "4i", 0.226, 0, 0.4422], ["O", "8j", 0.064, 0.2655, 0.6899]], "relaxed_in": "r²SCAN", "starting_structure": "a calculated one, made by putting other elements into a structure from the Materials Project or the Crystallography Open Database and relaxing it with the learned potential PET-OMat"}, "values": {"filled_shells": {"Cu 3d": {"electrons_per_atom": 9.7, "centre_eV": -0.47, "lower_mark_eV": -1.3, "upper_mark_eV": -0.1}, "Ga 4s": {"electrons_per_atom": 0.5, "centre_eV": -11.56, "lower_mark_eV": -13.8, "upper_mark_eV": -6.1}, "Ga 4p": {"electrons_per_atom": 0.7, "centre_eV": -8.67, "lower_mark_eV": -10.7, "upper_mark_eV": -5.3}, "S 3p": {"electrons_per_atom": 1.2, "centre_eV": -9.17, "lower_mark_eV": -10.5, "upper_mark_eV": -6.1}, "O 2p": {"electrons_per_atom": 4.7, "centre_eV": -5.73, "lower_mark_eV": -9.7, "upper_mark_eV": -3.5}}, "shares_within_0.3_eV_of_the_valence_band_top_percent": {"Cu 3d": 79, "O 2p": 7, "S 3p": 1, "the rest": 14}, "shares_within_0.3_eV_of_the_conduction_band_bottom_percent": {"Ga 4s": 31, "O 2p": 7, "S 3p": 4, "Cu 3d": 4, "the rest": 54}, "shares_of_the_highest_filled_state_percent": {"Cu 3d": 79, "O 2p": 9, "the rest": 12}, "shares_of_the_lowest_empty_state_percent": {"Ga 4s": 30, "O 2p": 5, "Cu 3d": 5, "S 3p": 3, "the rest": 56}}, "ground_state": {"method": "r²SCAN", "program": "our DFT code", "energy_above_hull_meV_per_atom": 41, "magnetic_order": "none"}, "notes_on_the_results": {"notes": ["What a shell has below the lowest energy that is counted, as in the 2s bands of N, O and F, is left out, so its count can be short. That limit may run through a band here, so the marks and centres of Ga 4p and S 3p may depend on it.", "The rest of the states lies in shells that aren't named, such as most elements' outer s, or in no orbital, as between the atoms. At the conduction-band bottom it is so large that the named shells are a poor description. Most metals' empty p shells aren't projected on, so their neighbours' counts and shares take in part of that weight."]}, "run_times": {"this_property": ["Our DFT code, r²SCAN single point with density of states (12 atoms, 144 k-points, 1,352-point k-mesh for the density of states): 17 s on 16 vCPUs (AMD EPYC)."]}}